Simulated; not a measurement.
{"formula": "CuZnCr4Se8", "space_group": "F-43m", "property": "magnetocrystalline anisotropy and orbital moments", "method": {"name": "r²SCAN with spin–orbit coupling, by second variation with a local stand-in for r²SCAN's exchange–correlation kernel in the spins' response", "program": "dft", "known_error": "We haven't tested its orbital moments against measurements."}, "notes": ["Orbital moments are means over a site's atoms, within atomic spheres, in second variation, and positive where parallel to the atom's spin.", "The finest k-mesh has 125 points, with 159 empty bands and a smearing of 0.1 eV.", "An element's sites are numbered as they come in the structure.", "The remaining notes are on the crystal's structure and ground state.", "Without a U, r²SCAN can turn an insulating sulfide or selenide with moments into a metal, as r²SCAN did GaV₄S₈ in our tests, though most such metals had no gap in HSE06 either.", "r²SCAN can give a metal moments that are too large, or that the real one lacks, and can choose the wrong order."], "values": {"anisotropy_constant_MJ_per_m3": null, "spin_magnetisation_T": 0.46, "orbital_moments_μB": {"spins along a": {"Cu": 0.006, "Cr": -0.008, "Se1": 0.008, "Se2": 0.008}}}, "structure": {"cell": {"a": 10.459}, "sites": [["Cu", "4a", 0, 0, 0], ["Zn", "4c", 0.25, 0.25, 0.25], ["Cr", "16e", 0.6265, 0.6265, 0.6265], ["Se", "16e", 0.3843, 0.3843, 0.3843], ["Se", "16e", 0.8677, 0.8677, 0.8677]], "relaxed_in": "r²SCAN", "starting_structure": "a calculated one from the Materials Project"}, "ground_state": {"method": "r²SCAN", "program": "dft", "energy_above_hull_meV_per_atom": 5, "magnetic_order": "ferromagnetic"}, "notes_on_the_results": {"notes": ["Spin–orbit coupling is added to the collinear state by second variation. In r²SCAN the spin moments within atomic spheres are Cu −0.15, Cr 2.89, Se1 −0.12, Se2 −0.14 μB.", "The crystal and its order are cubic, so to second order in the coupling no direction is favoured. The fourth-order constant that is left isn't calculated. In a metal it is usually some hundredths of a MJ/m³, but can be much more where an atom has a large orbital moment.", "The remaining notes are on the crystal's structure and ground state.", "The ground state's Fermi level lies about 0.3 eV below a gap of about 0.6 eV, with 1 hole between them for every 14 atoms."]}, "run_times": {"this_property": ["r²SCAN single point with force-theorem magnetic anisotropy (14 atoms, 5×5×5 k-mesh, spin-polarised): 2.1 min on 4 vCPUs (AMD EPYC)."]}}